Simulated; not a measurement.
{"material": "amorphous SiO₂/largely crystalline HfO₂ with an oxide layer of 75% Be and 25% Ta", "family": "dipole layers between amorphous silica and largely crystalline hafnia", "design": {"dopant": "Be", "codopant": "Ta", "share": 25}, "added_cations_1e14_per_cm2": {"Be": 5.44, "Ta": 1.81}, "method": "Learned potentials made this structure. NEP89 quenched the two films, and PET-MAD relaxed them, and then, with every mass set to 25 u, melted the middle of the stack at 5000 K, held it at 3200 K for 4.5 ps, cooled it to 1400 K in 9 ps and then to 100 K, and relaxed it. r²SCAN at 500 eV (PAW, Γ point, dipole correction) then relaxed it for up to 12 steps, towards 0.12 eV/Å. Atoms tagged 0 stayed where the potentials put them, and those tagged 2 moved as one body. The undoped stacks' and crystalline oxides' values were calculated beforehand in the DFT code, with the same PAW files. A threshold shift is the vacuum step of a blank, which is the same stack with a layer of HfO₂, less this stack's.", "check_against_measurements": "This method missed its check: for six elements, differences between mean shifts were 0.32 V off, where 0.25 was allowed and predicting no change gives 0.44. That supports a large change's direction, and not its size. The other quantities are unchecked. No measured shift was compared for Be.", "limits": "There is no silicon channel, gate metal or fixed charge, and the layer was put at the interface by hand. The potentials have no explicit long-range electrostatics. PET-MAD's energies favour large dipoles more than r²SCAN's do, so it probably exaggerates differences between layers. The slab's free faces can set its gap. The melt's height is fixed by an assumed volume for each oxide, which the added thickness mostly repeats.", "note": "This is one small glass. Its step scatters from glass to glass by 0.6 to 1.2 V, depending on the layer, so only the mean of many is a prediction. A state's shares are as the DFT code divides it among the atoms, and another division would give other shares.", "zero_of_the_shifts": "The blank only adds HfO₂ to HfO₂, which should shift nothing, yet its vacuum step lies 0.26 ± 0.05 V from that of the stack with no layer, for an unknown cause. So the zero of these shifts is unsure by about that much, and those from the blank were mostly more negative than the measured ones.", "threshold_shift_of_all_cells_V": {"mean": 0.172, "standard_error": 0.075, "cells": 128, "mean_from_the_stack_with_no_layer": 0.437}, "r2SCAN": {"vacuum_step_hafnia_less_silica_eV": -1.952, "slab_gap_eV": 4.033, "highest_filled_state_shares": {"O": 0.95, "Si": 0.02, "Hf": 0.02, "Be": 0.02, "Ta": 0.0}, "lowest_empty_state_shares": {"O": 0.36, "Si": 0.01, "Hf": 0.19, "Be": 0.0, "Ta": 0.44}, "threshold_shift_V": 1.218, "largest_force_left_eV_per_angstrom": 0.1, "dopants": {"Be": {"effective_coordination_number": 3.34, "oxygen_bond_angstrom": 1.588, "share_of_its_oxygens_on_Si": 0.27, "share_of_its_oxygens_on_Hf": 0.8}, "Ta": {"effective_coordination_number": 5.25, "oxygen_bond_angstrom": 1.948, "share_of_its_oxygens_on_Si": 0.4, "share_of_its_oxygens_on_Hf": 0.5}}, "Si_O_Si_bridges": 44, "oxygens_on_one_Si": 8, "O_O_bonds": 0}, "structure_from_the_learned_potentials": {"cell_angstrom": [10.5, 10.5, 28.0], "elements": "O O Si O O O O O O O Si O O O Si Si O O Si Si O O Si Si O O Si O Si Si O Si Si Si Si Si O Si Si O Si O Si O O O O O Si O O O O O O Si O O O O O O O Si O O Si O O O O O O Hf Hf Hf O O O Hf O O O O O Hf O O O Hf Hf Hf O O O Hf O O O O O Hf O O O O O O O Hf O O O O Hf O Hf O O Hf Hf O O O Hf O O O O O Hf O Hf Hf Hf Hf O Hf O O O Hf O Hf O O Be Ta O O Be O Be O O O Ta Be O Be Be O O", "tags": "1010001011010010111101101000001110001111111110101111000010000010000101112211222121112211111212222121121221212212111112122111222222211112111222211111111111111111111", "positions_angstrom": [[8.44, 8.792, 9.98], [10.096, 2.97, 6.038], [0.97, 9.57, 11.158], [10.276, 7.886, 8.161], [8.275, 9.634, 7.518], [0.673, 5.413, 7.28], [8.222, 5.124, 10.272], [6.567, 9.819, 5.373], [1.195, 6.194, 9.661], [1.08, 8.035, 11.711], [7.968, 6.648, 6.387], [7.567, 6.463, 14.571], [10.433, 0.871, 7.583], [6.603, 4.826, 8.379], [8.094, 7.9, 14.014], [10.237, 1.318, 6.028], [4.495, 3.97, 12.899], [1.655, 5.39, 12.072], [8.054, 2.579, 12.568], [1.459, 4.876, 10.563], [8.426, 7.992, 5.531], [6.446, 2.23, 12.532], [5.209, 3.041, 11.835], [3.906, 7.888, 7.937], [0.164, 3.963, 10.707], [9.047, 0.356, 5.404], [1.273, 0.52, 8.414], [5.052, 3.951, 6.557], [8.095, 9.594, 5.905], [8.754, 8.41, 8.47], [5.888, 3.882, 10.643], [4.692, 7.568, 10.908], [3.251, 2.546, 9.781], [2.573, 0.771, 5.874], [4.541, 2.48, 7.008], [5.128, 10.182, 6.038], [4.058, 2.083, 11.123], [1.97, 6.906, 12.47], [8.568, 9.296, 11.513], [8.512, 7.952, 12.443], [6.612, 5.138, 9.97], [3.49, 7.143, 11.939], [6.086, 9.653, 12.861], [2.731, 4.069, 9.993], [0.31, 2.08, 16.589], [2.347, 10.496, 7.309], [5.502, 8.623, 11.781], [4.578, 6.407, 7.788], [9.211, 3.834, 10.053], [8.531, 2.676, 10.986], [5.782, 6.437, 10.475], [7.347, 10.268, 11.984], [7.896, 7.128, 7.956], [5.435, 1.147, 6.72], [3.135, 2.264, 6.212], [9.962, 4.317, 7.0], [8.248, 3.897, 13.556], [4.354, 2.448, 8.615], [2.32, 7.533, 7.698], [6.473, 6.124, 6.03], [8.878, 5.3, 6.277], [1.109, 0.936, 5.193], [4.113, 8.251, 9.527], [0.96, 6.769, 8.174], [9.624, 3.639, 8.447], [4.681, 8.892, 6.923], [5.628, 5.337, 7.181], [1.934, 1.723, 9.287], [3.78, 10.468, 5.114], [9.996, 10.052, 11.637], [2.354, 8.384, 16.57], [1.033, 9.854, 9.547], [5.815, 5.733, 20.875], [7.07, 2.231, 22.457], [6.262, 2.058, 18.886], [3.606, 0.708, 17.498], [8.538, 5.735, 21.062], [5.816, 2.232, 20.875], [5.778, 0.482, 22.831], [4.223, 7.584, 16.572], [5.776, 7.488, 22.831], [4.736, 0.477, 19.278], [1.553, 9.488, 14.272], [0.674, 4.02, 14.928], [0.523, 3.984, 22.823], [9.654, 7.484, 21.35], [8.412, 4.077, 16.059], [8.532, 5.905, 17.85], [4.448, 4.103, 19.168], [0.996, 8.994, 18.818], [9.333, 2.582, 15.185], [7.072, 9.23, 22.457], [2.022, 0.215, 18.652], [3.29, 2.234, 21.071], [5.819, 9.229, 20.873], [9.653, 3.984, 21.349], [0.524, 0.483, 22.824], [4.771, 10.496, 13.384], [8.54, 9.233, 21.063], [9.659, 3.826, 18.816], [5.141, 2.136, 17.267], [4.402, 7.486, 21.361], [9.433, 8.308, 14.849], [8.22, 7.482, 22.88], [2.965, 3.984, 22.883], [4.795, 7.146, 14.841], [5.777, 3.986, 22.832], [4.566, 7.564, 19.152], [8.218, 3.984, 22.875], [1.815, 9.232, 22.456], [6.095, 6.396, 16.928], [0.523, 7.484, 22.824], [4.829, 9.488, 17.126], [1.507, 4.436, 18.68], [3.063, 5.598, 18.944], [10.463, 9.176, 17.059], [0.749, 2.347, 18.542], [0.566, 5.728, 20.867], [0.472, 6.36, 16.363], [1.816, 5.731, 22.455], [7.072, 5.734, 22.456], [9.887, 7.651, 19.279], [7.236, 0.348, 18.801], [1.785, 7.155, 18.824], [9.653, 0.484, 21.351], [3.288, 9.236, 21.071], [2.964, 0.484, 22.886], [3.289, 5.735, 21.069], [0.563, 2.232, 20.869], [8.219, 0.482, 22.878], [4.404, 0.484, 21.362], [8.416, 1.081, 16.254], [5.2, 4.284, 17.014], [8.741, 10.234, 17.559], [5.863, 9.159, 18.808], [4.405, 3.986, 21.36], [3.019, 0.718, 15.584], [2.109, 2.708, 15.508], [2.554, 2.458, 17.565], [0.565, 9.229, 20.869], [8.536, 2.233, 21.062], [1.817, 2.233, 22.455], [2.962, 7.484, 22.884], [10.455, 5.891, 18.403], [1.478, 6.794, 14.103], [3.645, 5.679, 17.081], [7.452, 6.909, 17.516], [0.78, 8.229, 15.471], [6.848, 8.969, 14.151], [2.212, 10.342, 11.857], [7.659, 4.752, 14.743], [2.164, 1.951, 13.606], [0.838, 5.525, 15.063], [6.025, 4.643, 15.1], [3.818, 3.703, 15.487], [9.941, 0.506, 19.054], [2.863, 0.26, 13.609], [8.318, 4.338, 17.666], [6.929, 3.76, 18.155], [6.084, 6.32, 15.197], [4.754, 4.126, 14.328], [8.964, 1.589, 13.479], [7.498, 8.485, 17.802]]}, "structure_after_r2SCAN": {"cell_angstrom": [10.5, 10.5, 28.0], "elements": "O O Si O O O O O O O Si O O O Si Si O O Si Si O O Si Si O O Si O Si Si O Si Si Si Si Si O Si Si O Si O Si O O O O O Si O O O O O O Si O O O O O O O Si O O Si O O O O O O Hf Hf Hf O O O Hf O O O O O Hf O O O Hf Hf Hf O O O Hf O O O O O Hf O O O O O O O Hf O O O O Hf O Hf O O Hf Hf O O O Hf O O O O O Hf O Hf Hf Hf Hf O Hf O O O Hf O Hf O O Be Ta O O Be O Be O O O Ta Be O Be Be O O", "tags": "1010001011010010111101101000001110001111111110101111000010000010000101112211222121112211111212222121121221212212111112122111222222211112111222211111111111111111111", "positions_angstrom": [[8.493, 8.883, 9.95], [10.096, 2.97, 6.038], [1.069, 9.682, 11.095], [10.276, 7.886, 8.161], [8.275, 9.634, 7.518], [0.673, 5.413, 7.28], [8.286, 5.196, 10.238], [6.567, 9.819, 5.373], [1.223, 6.217, 9.661], [1.215, 8.165, 11.647], [7.968, 6.648, 6.387], [7.762, 6.754, 14.439], [10.433, 0.871, 7.583], [6.603, 4.826, 8.379], [8.288, 8.19, 13.923], [10.237, 1.318, 6.028], [4.58, 4.152, 12.788], [1.763, 5.534, 12.061], [8.126, 2.726, 12.522], [1.508, 4.932, 10.592], [8.426, 7.992, 5.531], [6.52, 2.377, 12.546], [5.284, 3.141, 11.799], [3.906, 7.888, 7.937], [0.194, 4.044, 10.744], [9.047, 0.356, 5.404], [1.273, 0.52, 8.414], [5.052, 3.951, 6.557], [8.095, 9.594, 5.905], [8.754, 8.41, 8.47], [5.96, 3.923, 10.585], [4.829, 7.672, 10.867], [3.264, 2.552, 9.791], [2.573, 0.771, 5.874], [4.541, 2.48, 7.008], [5.128, 10.182, 6.038], [4.118, 2.135, 11.149], [2.124, 7.058, 12.397], [8.688, 9.488, 11.422], [8.686, 8.163, 12.364], [6.679, 5.196, 9.944], [3.65, 7.255, 11.915], [6.219, 9.837, 12.738], [2.75, 4.074, 10.025], [0.535, 2.43, 16.369], [2.347, 10.496, 7.309], [5.677, 8.744, 11.691], [4.578, 6.407, 7.788], [9.262, 3.894, 10.039], [8.567, 2.731, 10.937], [5.886, 6.509, 10.456], [7.462, 10.469, 11.85], [7.896, 7.128, 7.956], [5.435, 1.147, 6.72], [3.135, 2.264, 6.212], [9.962, 4.317, 7.0], [8.341, 4.116, 13.409], [4.354, 2.448, 8.615], [2.32, 7.533, 7.698], [6.473, 6.124, 6.03], [8.878, 5.3, 6.277], [1.109, 0.936, 5.193], [4.173, 8.298, 9.503], [0.96, 6.769, 8.174], [9.624, 3.639, 8.447], [4.681, 8.892, 6.923], [5.628, 5.337, 7.181], [1.945, 1.719, 9.306], [3.78, 10.468, 5.114], [10.116, 10.233, 11.56], [2.543, 8.826, 16.454], [1.064, 9.822, 9.482], [6.095, 6.221, 20.617], [7.35, 2.719, 22.198], [6.543, 2.486, 18.626], [3.853, 1.168, 17.233], [8.818, 6.223, 20.804], [6.096, 2.719, 20.616], [6.058, 0.97, 22.573], [4.444, 8.022, 16.358], [6.056, 7.976, 22.573], [4.99, 0.956, 19.017], [1.74, 9.836, 14.114], [0.834, 4.412, 14.768], [0.803, 4.471, 22.565], [9.934, 7.971, 21.092], [8.616, 4.485, 15.88], [8.737, 6.361, 17.637], [4.658, 4.567, 18.933], [1.274, 9.456, 18.553], [9.508, 2.959, 15.035], [7.352, 9.718, 22.198], [2.281, 0.691, 18.421], [3.57, 2.722, 20.813], [6.098, 9.716, 20.615], [9.932, 4.471, 21.09], [0.804, 0.97, 22.566], [4.901, 10.686, 13.214], [8.82, 9.72, 20.805], [9.867, 4.288, 18.626], [5.387, 2.582, 17.021], [4.682, 7.974, 21.103], [9.619, 8.636, 14.741], [8.499, 7.969, 22.622], [3.244, 4.471, 22.625], [4.974, 7.501, 14.636], [6.056, 4.473, 22.574], [4.824, 8.052, 18.902], [8.497, 4.471, 22.617], [2.095, 9.72, 22.198], [6.29, 6.829, 16.712], [0.802, 7.971, 22.566], [5.066, 9.937, 16.868], [1.711, 4.856, 18.436], [3.227, 6.035, 18.725], [10.698, 9.656, 16.818], [1.014, 2.766, 18.308], [0.846, 6.215, 20.609], [0.694, 6.757, 16.246], [2.096, 6.219, 22.197], [7.351, 6.221, 22.198], [10.121, 8.16, 19.015], [7.505, 0.769, 18.66], [2.015, 7.609, 18.67], [9.933, 0.972, 21.092], [3.568, 9.724, 20.813], [3.244, 0.972, 22.628], [3.568, 6.223, 20.811], [0.843, 2.719, 20.611], [8.499, 0.97, 22.62], [4.684, 0.972, 21.104], [8.544, 1.575, 16.197], [5.36, 4.709, 16.839], [8.972, 10.662, 17.39], [6.094, 9.628, 18.554], [4.684, 4.474, 21.101], [3.254, 1.126, 15.322], [2.287, 3.088, 15.242], [2.783, 2.901, 17.309], [0.845, 9.716, 20.611], [8.816, 2.72, 20.804], [2.097, 2.721, 22.197], [3.242, 7.971, 22.626], [10.644, 6.333, 18.228], [1.695, 7.09, 14.027], [3.839, 6.144, 16.886], [7.652, 7.354, 17.284], [0.979, 8.603, 15.325], [7.032, 9.246, 14.047], [2.322, 10.516, 11.69], [7.816, 5.068, 14.572], [2.215, 2.264, 13.369], [1.034, 5.898, 14.963], [6.182, 5.005, 14.912], [3.942, 4.153, 15.323], [10.208, 0.955, 18.833], [3.01, 0.599, 13.369], [8.524, 4.794, 17.466], [7.133, 4.229, 17.949], [6.26, 6.672, 15.021], [4.903, 4.482, 14.171], [9.084, 1.801, 13.442], [7.715, 8.927, 17.552]]}, "run_times": ["melt and quench of 2 cells with the learned potential PET-MAD, 64 runs (163 atoms): 3,108 to 7,064 s each on 4 vCPUs (AMD EPYC).", "r²SCAN relaxation, 128 runs (163 atoms): 104 to 1,560 s each on 16 vCPUs (AMD EPYC, Intel Xeon).", "HSE06 single point, 4 runs (163 atoms): 369 to 661 s each on 16 vCPUs (AMD EPYC, Intel Xeon)."]}